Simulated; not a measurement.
{"title": "GeH₄(g) + NH₂* → NH(GeH₃)* + H₂(g), at a surface In atom on InN(10-10)", "sort": "exchange with a surface group", "process": "epitaxy on InN from the vapour, or its doping, pretreatment or contamination", "equation": "GeH₄(g) + NH₂* → NH(GeH₃)* + H₂(g)", "surface": "InN(10-10): the unreconstructed m-plane. It is clean but for the reacting site. The site is two bonded surface atoms (In and N), of which the first bears NH₂ and the second H. The step takes place at the first of those two atoms. In the equation, * marks a group on the surface.", "molecules": ["germane"], "series": [{"series": "exchange with a surface group, as the crystal changes (reaction: GeH₄(g) + NH₂* → NH(GeH₃)* + H₂(g); face: (10-10); cover of the other sites: none; other atom's group: H)", "what_changes": "the crystal", "here": "InN, at a surface In atom"}, {"series": "exchange with a surface group, as the reaction changes (crystal: InN; face: (10-10); cover of the other sites: none; other atom's group: H; at a surface In atom)", "what_changes": "the reaction", "here": "GeH₄(g) + NH₂* → NH(GeH₃)* + H₂(g)"}], "method": {"slab": "The slab has 6 atomic layers, and was built at the bulk's r²SCAN+rVV10 lattice constants. Its lowest two layers are held, as is the underside's ending of H. The top's reconstruction and cover were chosen, and weren't tested against others. For this record DFT relaxed all but the 48 held atoms of the slab's 116 (In₄₈N₄₉H₁₉), in a periodic cell of 14.15 by 11.41 Å at 90° (1.61 nm²) that is 25 Å high.", "dft": "Plane-wave PAW DFT in our DFT code, with a cutoff of 510 eV (around which the plane waves fade out), a 2×2 mesh of k-points shifted from Γ by 0.5 and 0.5 of a step, Gaussian smearing of 0.02 eV and a dipole correction. Each gas is one molecule in a box, at the same cutoff. Structures were converged on r²SCAN+rVV10's own forces, to 0.03 eV/Å unless a doubt says otherwise, by our optimiser, in which a learned potential only chooses the next point. Each energy is then a single point with a search for lower electronic states, magnetic ones included. The values in HSE06-D3(BJ), rev-vdW-DF2 and RPBE are such single points on r²SCAN+rVV10's structures, and not those methods' own minima or saddles. RPBE has no dispersion term, so can put a state that dispersion binds, as it does a large adsorbed molecule, far too high.", "search": "Paths were searched with the potential PET-MAD (PET-MAD-S 1.6, learned from r²SCAN without spin), with D3(BJ) added. From 4 choices of reacting atoms it relaxed 336 poses with the bonds half made, tried to climb from 50 of them to saddles, and drove the bonds from 78 other starts, and found 3 paths, repeats included. The choices were of these sorts: the two bonds swap partners; the molecule's Ge atom gives one of its own H atoms to the leaving group, and takes the surface's. One of the lowest paths was then tried in DFT. Each saddle has a negative curvature in DFT, and was followed down on both sides. A lower path, or another reaction altogether, may exist. Any barrier between the gas and the path's start wasn't searched for in DFT.", "zero_point_terms": "They are harmonic, from the vibrations of 10 atoms at and around the reacting bonds, with all the others held. Each is for r²SCAN+rVV10's own states, and needn't suit a method whose value is between others.", "warnings": "The optimiser's points go through the program's interface for dynamics, which can warn of a trajectory's energy whenever the search jumps to an unrelated structure. A real change of electronic state at a given structure shows against its single point, and is then listed as a doubt."}, "known_errors": ["This sort of step hasn't been checked against measurements. Where 17 of our saddles' energies from the gas were set against experiments, mostly for small molecules on silicon and metals, r²SCAN+rVV10 was off by 0.38 eV on average (70% of their mean size), and too low in 16. On the same structures the error was 0.30 eV (55%) in rev-vdW-DF2, 0.28 eV (51%) in RPBE.", "In 94 random steps of this kind, a second search with two to four times the tries found a path more than 0.1 eV lower, or one with no barrier, in 6, where barriers averaged 1.0 eV. Six slower ones hadn't ended, and neither search can find a mechanism that wasn't among its routes.", "On our structures, mostly of non-metals, VASP's single points repeated 133 of r²SCAN+rVV10's barriers to 0.008 eV on average (1% of their mean size), and 159 reaction energies to 0.012 eV (1%). A finer k-mesh moved such values by under 0.01 eV on average (under 1%), and by 0.17 eV at most.", "Energies are electronic ones, extrapolated to no smearing, with no zero-point, thermal or entropy terms and no spin–orbit coupling. They hold for this slab and coverage, and the slab's size wasn't varied for this case."], "doubts": ["Some of these results are doubtful; see the notes after them."], "reacting_bonds": {"site_and_mechanism": "the two bonds swap partners", "bonds_to_form": ["Ge117–N114", "H118–H116"], "bonds_to_break": ["Ge117–H118", "N114–H116"]}, "outcome": "Two saddles were found on the path.", "values": [{"quantity": "barrier", "definition": "The energy of saddle 2 less that of intermediate 2. It's the path's largest rise from a minimum to a later saddle.", "eV": {"r²SCAN+rVV10": 1.05, "HSE06-D3(BJ)": 1.13, "rev-vdW-DF2": 1.02, "RPBE": 1.0}, "agreement": "The slab's 3 methods with dispersion span 0.11 eV, or 10% of r²SCAN+rVV10's value.", "zero_point_term_to_add_eV": {"r²SCAN+rVV10": -0.12}}, {"quantity": "saddle's energy from the gas", "definition": "The energy of saddle 2 less that of the reactants apart. It's negative where the saddle lies below the gas's level.", "eV": {"r²SCAN+rVV10": 0.27, "HSE06-D3(BJ)": 0.16, "rev-vdW-DF2": 0.35, "RPBE": 0.86}, "agreement": "The slab's 3 methods with dispersion agree on the sign, and span 0.19 eV, or 70% of r²SCAN+rVV10's value. RPBE, without dispersion, has the same sign as r²SCAN+rVV10.", "zero_point_term_to_add_eV": {"r²SCAN+rVV10": -0.09}}, {"quantity": "reverse barrier", "definition": "The energy of saddle 1 less that of intermediate 2. It's the largest such rise on the way back from the path's end.", "eV": {"r²SCAN+rVV10": 0.96, "HSE06-D3(BJ)": 0.98, "rev-vdW-DF2": 0.93, "RPBE": 0.81}, "agreement": "The slab's 3 methods with dispersion span 0.05 eV, or 5% of r²SCAN+rVV10's value.", "zero_point_term_to_add_eV": {"r²SCAN+rVV10": 0.0}}, {"quantity": "adsorption energy", "definition": "The energy of the adsorbed complex less that of the reactants apart. It's negative where the gas binds, before it reacts. Only places near the reacting sites were searched.", "eV": {"r²SCAN+rVV10": -0.45, "HSE06-D3(BJ)": -0.54, "rev-vdW-DF2": -0.35, "RPBE": 0.08}, "agreement": "The slab's 3 methods with dispersion agree on the sign, and span 0.19 eV, or 42% of r²SCAN+rVV10's value. RPBE, without dispersion, has the opposite sign to r²SCAN+rVV10.", "zero_point_term_to_add_eV": {"r²SCAN+rVV10": 0.03}}, {"quantity": "reaction energy", "definition": "The energy of the products apart less that of the reactants apart. It's negative where the step releases energy. The surface after was relaxed from this path's end, and may not be in its lowest form.", "eV": {"r²SCAN+rVV10": 0.13, "HSE06-D3(BJ)": 0.02, "rev-vdW-DF2": 0.19, "RPBE": 0.52}, "agreement": "The slab's 3 methods with dispersion agree on the sign, and span 0.17 eV, or 131% of r²SCAN+rVV10's value. RPBE, without dispersion, has the same sign as r²SCAN+rVV10.", "zero_point_term_to_add_eV": {"r²SCAN+rVV10": -0.19}}, {"quantity": "reaction energy before anything leaves", "definition": "The energy of the path's end less that of the reactants apart.", "eV": {"r²SCAN+rVV10": -0.02, "HSE06-D3(BJ)": -0.16, "rev-vdW-DF2": 0.09, "RPBE": 0.57}, "agreement": "The slab's 3 methods with dispersion disagree on the sign, and span 0.25 eV.", "zero_point_term_to_add_eV": {"r²SCAN+rVV10": -0.1}}, {"quantity": "desorption energy of what leaves", "definition": "The energy of the products apart less that of the path's end. It includes the surface's relaxation afterwards, and no barrier to it was searched for.", "eV": {"r²SCAN+rVV10": 0.15, "HSE06-D3(BJ)": 0.18, "rev-vdW-DF2": 0.1, "RPBE": -0.05}, "agreement": "The slab's 3 methods with dispersion agree on the sign, and span 0.08 eV, or 53% of r²SCAN+rVV10's value. RPBE, without dispersion, has the opposite sign to r²SCAN+rVV10.", "zero_point_term_to_add_eV": {"r²SCAN+rVV10": -0.09}}], "rate_constants": {"about": "log₁₀ of rates in s⁻¹ over one saddle at one site, by harmonic transition-state theory. Each takes its method's energies, and r²SCAN+rVV10's quantum vibrations of the atoms that the zero-point terms cover, with those under 50 cm⁻¹ raised to that. The spread is that of the methods with dispersion. It isn't the whole error, since tunnelling, other paths, anharmonic motion and the other atoms' entropy are left out. None is given where a barrier is too low for the theory, or from a molecule that the method binds by under 3kT. They haven't been checked against measurements, and aren't rates of growth or etching.", "tables": [{"of": "From the gas over saddle 2. It's for a free site and an ideal gas at 1 Torr, and holds while adsorbed molecules mostly desorb again. None is given where they would mostly fill the site.", "rates": [{"celsius": 400, "log10_per_second": {"r²SCAN+rVV10": 1.2, "HSE06-D3(BJ)": 2.0, "rev-vdW-DF2": 0.6, "RPBE": -3.3}, "spread_in_decades": 1.4}, {"celsius": 550, "log10_per_second": {"r²SCAN+rVV10": 1.5, "HSE06-D3(BJ)": 2.2, "rev-vdW-DF2": 1.0, "RPBE": -2.1}, "spread_in_decades": 1.2}, {"celsius": 700, "log10_per_second": {"r²SCAN+rVV10": 1.8, "HSE06-D3(BJ)": 2.3, "rev-vdW-DF2": 1.4, "RPBE": -1.3}, "spread_in_decades": 0.9}]}, {"of": "From intermediate 2 over saddle 2.", "rates": [{"celsius": 400, "log10_per_second": {"r²SCAN+rVV10": 5.6, "HSE06-D3(BJ)": 5.1, "rev-vdW-DF2": 5.9, "RPBE": null}, "spread_in_decades": 0.8}, {"celsius": 550, "log10_per_second": {"r²SCAN+rVV10": 7.0, "HSE06-D3(BJ)": 6.5, "rev-vdW-DF2": 7.2, "RPBE": null}, "spread_in_decades": 0.7}, {"celsius": 700, "log10_per_second": {"r²SCAN+rVV10": 7.9, "HSE06-D3(BJ)": 7.5, "rev-vdW-DF2": 8.1, "RPBE": null}, "spread_in_decades": 0.6}]}, {"of": "Backwards from intermediate 2 over saddle 1. The molecule can desorb instead, so this doesn't rank gases by how readily they react.", "rates": [{"celsius": 400, "log10_per_second": {"r²SCAN+rVV10": 5.2, "HSE06-D3(BJ)": 5.1, "rev-vdW-DF2": 5.5, "RPBE": 6.4}, "spread_in_decades": 0.4}, {"celsius": 550, "log10_per_second": {"r²SCAN+rVV10": 6.6, "HSE06-D3(BJ)": 6.5, "rev-vdW-DF2": 6.8, "RPBE": 7.5}, "spread_in_decades": 0.3}, {"celsius": 700, "log10_per_second": {"r²SCAN+rVV10": 7.5, "HSE06-D3(BJ)": 7.4, "rev-vdW-DF2": 7.7, "RPBE": 8.3}, "spread_in_decades": 0.3}]}]}, "notes": ["Where two minima follow each other on the path, the saddle between them wasn't located. They can differ in conformation or in bonding.", "The first search's path had its top at +0.61 eV from the reactants apart in r²SCAN+rVV10, and a saddle at which none of the step's bonds was clearly changing. So the search was repeated from another seed. This record gives the second path. The first's last energy is +0.14 eV."], "states": {"about": "All of these are r²SCAN+rVV10's, unless a key names another method. An atom's number is its place in the cell, and a bonded neighbour is any atom within about 1.3 times the sum of the covalent radii, which at a saddle can be a mere contact. Energies count from the surface before the step, with any arriving gas far away. An imaginary wavenumber is from DFT's curvature along a direction that the optimiser's model gave, so its size is a lower limit. Stiff vibrations are the harmonic ones above 1300 cm⁻¹, of the atoms around the reacting bonds alone. A slab's gap and edges are those of the whole thin slab at its k-points, surface states and underside included, so they aren't the material's own. Those points omit Γ, so they can overstate even the slab's gap, and serve only to compare states. Where a molecule has no bound empty level, its LUMO is a state of its box. The dipole is the whole cell's, and is positive where its positive end is on top.", "in_order": [{"state": "the surface before the step", "is": "a minimum", "lengths_Å": {"N114–H116": 1.02}, "stiff_vibrations_per_cm": [1544, 3437, 3535], "bonded_neighbours_Å": {"N114": "H116 1.02, H115 1.02, In2 2.24, In1 2.32", "H116": "N114 1.02"}, "bader_charges_e": {"N114": -1.24, "H116": 0.36}, "gap_eV": {"r²SCAN+rVV10": 1.12, "HSE06-D3(BJ)": 1.75}, "band_edges_from_the_vacuum_eV": {"r²SCAN+rVV10": {"highest_filled": -4.95, "lowest_empty": -3.83}, "HSE06-D3(BJ)": {"highest_filled": -5.3, "lowest_empty": -3.55}}, "dipole_e_Å": 0.87}, {"state": "the arriving gas", "is": "a molecule of GeH₄", "lengths_Å": {"Ge117–H118": 1.52}, "stiff_vibrations_per_cm": [2165, 2175, 2176, 2176], "bonded_neighbours_Å": {"Ge117": "H118 1.52, H121 1.52, H120 1.52, H119 1.52", "H118": "Ge117 1.52"}, "bader_charges_e": {"Ge117": 1.32, "H118": -0.33}, "homo_lumo_gap_eV": {"r²SCAN+rVV10": 8.5, "HSE06-D3(BJ)": 8.66}}, {"state": "the adsorbed complex", "is": "a minimum off the path, the lowest that was found with the gas whole, which may lie at another site", "energy_eV": -0.45, "lengths_Å": {"Ge117–H118": 1.52, "H121–In3": 2.22, "Ge117–In3": 3.58}, "stiff_vibrations_per_cm": [1542, 1975, 2116, 2156, 2211, 3439, 3535], "bonded_neighbours_Å": {"In3": "N7 2.06, N23 2.14, N24 2.14, H121 2.22", "Ge117": "H120 1.51, H118 1.52, H119 1.53, H121 1.56", "H118": "Ge117 1.52", "H121": "Ge117 1.56, In3 2.22"}, "bader_charges_e": {"In3": 1.45, "Ge117": 1.35, "H118": -0.3, "H121": -0.4, "sum over the atoms from the gas": 0.02}, "gap_eV": {"r²SCAN+rVV10": 1.15, "HSE06-D3(BJ)": 1.78}, "dipole_e_Å": 1.01, "other_bonds_since_the_reactants": "In3–H121 formed"}, {"state": "the path's start", "is": "a minimum", "energy_eV": -0.1, "lengths_Å": {"Ge117–N114": 3.13, "H118–H116": 3.32, "Ge117–H118": 1.56, "N114–H116": 1.02}, "other_bonds_since_the_reactants": "In1–H118 formed, and In1–N114 parted"}, {"state": "saddle 1", "is": "a saddle", "energy_eV": 0.18, "lengths_Å": {"Ge117–N114": 2.15, "H118–H116": 2.76, "Ge117–H118": 1.74, "N114–H116": 1.03}, "angles_deg": {"H118–Ge117–N114": 79, "H116–N114–Ge117": 111, "Ge117–H118–H116": 69, "N114–H116–H118": 65}, "imaginary_wavenumber_per_cm": 248, "stiff_vibrations_per_cm": [1502, 1577, 1954, 2025, 2140, 3295, 3478], "bonded_neighbours_Å": {"N114": "H115 1.02, H116 1.03, Ge117 2.15, In2 2.17", "H116": "N114 1.03", "Ge117": "H121 1.53, H120 1.55, H119 1.56, H118 1.74, N114 2.15", "H118": "Ge117 1.74, In1 1.91"}, "bader_charges_e": {"N114": -1.25, "H116": 0.41, "Ge117": 1.51, "H118": -0.41}, "gap_eV": {"r²SCAN+rVV10": 1.14, "HSE06-D3(BJ)": 1.77}, "dipole_e_Å": 0.63, "other_bonds_since_the_reactants": "In1–H118 formed, and In1–N114 parted"}, {"state": "intermediate 1", "is": "a minimum", "energy_eV": -0.64, "lengths_Å": {"Ge117–N114": 1.9, "H118–H116": 3.95, "Ge117–H118": 3.08, "N114–H116": 1.06}, "other_bonds_since_the_reactants": "In1–H118 formed, and In1–N114 parted"}, {"state": "intermediate 2", "is": "a minimum", "energy_eV": -0.78, "lengths_Å": {"Ge117–N114": 1.88, "H118–H116": 2.39, "Ge117–H118": 4.8, "N114–H116": 1.02}, "stiff_vibrations_per_cm": [1590, 1670, 2121, 2161, 2172, 2638, 3445], "bonded_neighbours_Å": {"N114": "H116 1.02, H115 1.06, Ge117 1.88, In2 2.25", "H116": "N114 1.02", "Ge117": "H119 1.52, H121 1.52, H120 1.53, N114 1.88", "H118": "In1 1.75"}, "bader_charges_e": {"N114": -1.37, "H116": 0.41, "Ge117": 1.54, "H118": -0.39}, "gap_eV": {"r²SCAN+rVV10": 0.96, "HSE06-D3(BJ)": 1.57}, "dipole_e_Å": 1.03, "other_bonds_since_the_reactants": "In1–H118 formed, and In1–N114 parted"}, {"state": "saddle 2", "is": "a saddle", "energy_eV": 0.27, "lengths_Å": {"Ge117–N114": 1.84, "H118–H116": 0.87, "Ge117–H118": 4.01, "N114–H116": 1.6}, "angles_deg": {"H118–Ge117–N114": 25, "H116–N114–Ge117": 134, "Ge117–H118–H116": 12, "N114–H116–H118": 170}, "imaginary_wavenumber_per_cm": 358, "stiff_vibrations_per_cm": [1868, 2142, 2155, 2406, 3293], "bonded_neighbours_Å": {"N114": "H115 1.03, Ge117 1.84, In2 2.14", "H116": "H118 0.87", "Ge117": "H119 1.52, H121 1.52, H120 1.57, N114 1.84", "H118": "H116 0.87, In1 2.11"}, "bader_charges_e": {"N114": -1.38, "H116": 0.27, "Ge117": 1.55, "H118": -0.3}, "gap_eV": {"r²SCAN+rVV10": 1.2, "HSE06-D3(BJ)": 1.84}, "dipole_e_Å": 0.71, "other_bonds_since_the_reactants": "In1–H118 formed, and In1–N114 parted"}, {"state": "the path's end", "is": "a minimum", "energy_eV": -0.02, "lengths_Å": {"Ge117–N114": 1.8, "H118–H116": 0.76, "Ge117–H118": 5.52, "N114–H116": 3.64}, "stiff_vibrations_per_cm": [1654, 2139, 2158, 3385, 4130], "bonded_neighbours_Å": {"N114": "H115 1.02, Ge117 1.80, In2 2.11", "H116": "H118 0.76", "Ge117": "H119 1.52, H121 1.52, H120 1.63, N114 1.80", "H118": "H116 0.76"}, "bader_charges_e": {"N114": -1.42, "H116": -0.06, "Ge117": 1.57, "H118": 0.06}, "gap_eV": {"r²SCAN+rVV10": 1.24, "HSE06-D3(BJ)": 1.87}, "dipole_e_Å": 0.7, "other_bonds_since_the_reactants": "In3–H120 formed, and In1–N114 parted"}, {"state": "the surface after the step", "is": "a minimum", "lengths_Å": {"Ge117–N114": 1.8}, "stiff_vibrations_per_cm": [1650, 2141, 2160, 3389], "bonded_neighbours_Å": {"N114": "H115 1.02, Ge117 1.80, In2 2.11", "Ge117": "H119 1.52, H121 1.52, H120 1.63, N114 1.80"}, "bader_charges_e": {"N114": -1.42, "Ge117": 1.57}, "gap_eV": {"r²SCAN+rVV10": 1.22, "HSE06-D3(BJ)": 1.85}, "band_edges_from_the_vacuum_eV": {"r²SCAN+rVV10": {"highest_filled": -5.27, "lowest_empty": -4.05}, "HSE06-D3(BJ)": {"highest_filled": -5.63, "lowest_empty": -3.78}}, "dipole_e_Å": 0.65, "other_bonds_since_the_reactants": "In3–H120 formed, and In1–N114 parted"}, {"state": "the leaving gas", "is": "a molecule of H₂", "lengths_Å": {"H118–H116": 0.74}, "stiff_vibrations_per_cm": [4432], "bonded_neighbours_Å": {"H116": "H118 0.74", "H118": "H116 0.74"}, "bader_charges_e": {"H116": 0.0, "H118": 0.0}, "homo_lumo_gap_eV": {"r²SCAN+rVV10": 10.91, "HSE06-D3(BJ)": 11.49}}]}, "structures": {"about": "Positions in Å of the reacting groups and the atoms that hold them, with the vacuum along +z. The slab is periodic in its plane, so two bonded atoms may be printed a cell apart. The minima and saddles are r²SCAN+rVV10's.", "the path's start": "In1 1.80 2.96 14.62; In2 5.29 2.78 14.89; In3 8.83 2.99 14.54; N114 4.96 2.07 16.83; H115 5.58 2.46 17.53; H116 5.15 1.07 16.81; Ge117 2.07 2.56 17.95; H118 1.96 1.98 16.51; H119 0.62 2.79 18.36; H120 2.71 1.48 18.80; H121 2.83 3.87 17.92", "saddle 1": "In1 1.82 2.92 14.78; In2 5.26 2.79 14.79; In3 8.85 3.00 14.54; N114 4.90 1.88 16.73; H115 5.68 1.97 17.37; H116 4.87 0.88 16.49; Ge117 3.24 2.45 17.96; H118 2.43 2.19 16.43; H119 1.79 2.37 18.52; H120 3.98 1.65 19.05; H121 3.61 3.93 17.94", "saddle 2": "In1 1.82 2.94 14.75; In2 5.28 2.79 14.72; In3 8.82 2.98 14.62; N114 5.03 1.91 16.66; H115 5.05 0.91 16.43; H116 3.46 2.20 16.72; Ge117 6.44 2.31 17.77; H118 2.60 2.32 16.61; H119 6.61 1.28 18.88; H120 7.77 2.34 16.93; H121 6.23 3.72 18.31", "the path's end": "In1 1.78 2.98 14.57; In2 5.32 2.78 14.83; In3 8.82 2.95 14.68; N114 5.58 1.95 16.75; H115 5.46 0.95 16.61; H116 1.95 1.77 16.86; Ge117 7.15 2.26 17.57; H118 1.87 1.13 16.46; H119 7.53 1.23 18.63; H120 8.43 2.21 16.57; H121 7.22 3.70 18.07"}, "notes_on_the_results": {"doubts": ["As relaxed, the surface differs from the surface as it was built and described: it has gained 1 In–N bond.", "The barrier counts from a well 0.33 eV below the whole adsorbed gas, in which a ligand has passed to the surface (In1–H118 formed). It isn't that of a direct exchange."]}, "run_times": ["relaxations with the learned potential PET-MAD and D3(BJ) (116 atoms): 141 s on 8 vCPUs (AMD EPYC).", "search for the step's paths with the learned potential PET-MAD and D3(BJ), 2 runs (121 atoms): 9,504 to 23,561 s each on 16 vCPUs (AMD EPYC).", "r²SCAN+rVV10 relaxation in our DFT code, with the learned potential PET-MAD choosing the steps, 9 runs (116 to 121 atoms): 89 to 391 s each on 16 vCPUs (AMD EPYC, Intel Xeon).", "r²SCAN+rVV10 single point in our DFT code, with a search for lower electronic states, 22 runs (116 to 121 atoms): 132 to 655 s each on 16 vCPUs (AMD EPYC, AMD EPYC 9755, Intel Xeon, Intel Xeon 6975P-C).", "r²SCAN+rVV10 relaxation of a molecule in our DFT code, with the learned potential PET-MAD choosing the steps, 3 runs (2 to 5 atoms): 10 to 27 s each on 8 vCPUs (AMD EPYC, Intel Xeon).", "r²SCAN+rVV10 single point of a molecule in our DFT code, with a search for lower electronic states, 3 runs (2 to 5 atoms): 19 to 39 s each on 8 vCPUs (AMD EPYC, Intel Xeon).", "r²SCAN+rVV10 search for saddles and their ends in our DFT code, with the learned potential PET-MAD choosing the steps, 2 runs (121 atoms): 1,125 to 10,406 s each on 16 vCPUs (AMD EPYC, Intel Xeon).", "rev-vdW-DF2 single point of a molecule in our DFT code, with a search for lower electronic states, 3 runs (2 to 5 atoms): 8 to 29 s each on 8 vCPUs (AMD EPYC, Intel Xeon).", "RPBE single point of a molecule in our DFT code, with a search for lower electronic states, 3 runs (2 to 5 atoms): 5 to 17 s each on 8 vCPUs (AMD EPYC, Intel Xeon).", "HSE06-D3(BJ) single point of a molecule in our DFT code, with a search for lower electronic states, 3 runs (2 to 5 atoms): 8 to 28 s each on 8 vCPUs (AMD EPYC, Intel Xeon).", "rev-vdW-DF2 single point in our DFT code, with a search for lower electronic states (116 atoms): 137 s on 16 vCPUs (AMD EPYC).", "RPBE single point in our DFT code, with a search for lower electronic states (116 atoms): 121 s on 16 vCPUs (AMD EPYC).", "HSE06-D3(BJ) single point in our DFT code, with a search for lower electronic states (116 atoms): 26 s on one H100.", "rev-vdW-DF2 single points on 6 structures in our DFT code, with a search for lower electronic states, 2 runs (121 atoms): 1,225 to 1,280 s each on 16 vCPUs (AMD EPYC, Intel Xeon).", "RPBE single points on 6 structures in our DFT code, with a search for lower electronic states, 2 runs (121 atoms): 968 to 2,232 s each on 16 vCPUs (Intel Xeon).", "HSE06-D3(BJ) single points on 6 structures in our DFT code, with a search for lower electronic states (121 atoms): 197 s on one H100.", "r²SCAN+rVV10 force constants by finite differences in our DFT code, 13 runs (116 to 121 atoms): 573 to 3,509 s each on 16 vCPUs (AMD EPYC, Intel Xeon).", "r²SCAN+rVV10 force constants by finite differences in our DFT code, 3 runs (2 to 5 atoms): 17 to 57 s each on 8 vCPUs (AMD EPYC, Intel Xeon).", "HSE06-D3(BJ) single points on 6 structures in our DFT code, with a search for lower electronic states (121 atoms): 9,300 s on 16 vCPUs (AMD EPYC 9755)."]}